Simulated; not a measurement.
{"material": "amorphous Si₀.₆La₀.₄O₁.₈ on monolayer WSe₂", "family": "amorphous insulators on monolayer channels", "design": {"channel": "WSe2", "host": "Si", "guest": "La", "share": 0.4, "nitrogen": 0}, "what": "one periodic stack of amorphous Si₀.₆La₀.₄O₁.₈ and monolayer WSe₂, with two interfaces", "formula": "La18W12H8O85Se24Si27", "method": "A stack is periodic, with one perfect trigonal prismatic sheet of 12 formula units between the two faces of a film of the insulator. The film was melted and quenched alone by the learned potential PET-MAD, with every mass set to 25 u, and four hydrogens on each face, which extra anions balance (two H₂O in an oxide). Restraints kept it within 21 Å, the anions apart, and each hydrogen on an anion near its face. That potential, with D3's dispersion, laid the sheet on the film and set the stack's height. Then r²SCAN+rVV10 relaxed its atoms for up to about eight steps at Γ, and r²SCAN at one other k-point lined up the sheet and the film's middle by the potentials at their atoms. The insulator's edges are medians over 6 cells of the glass alone, which PET-MAD quenched and r²SCAN relaxed. They are from PBE0 with 1/ε∞ of exact exchange, in one snapshot of PET-MAD's zero-point and 300 K vibrations. The sheet is cut from the 2H crystal, as r²SCAN+rVV10 relaxes that. Its edges are the free sheet's in HSE06, each moved as spin–orbit coupling moves r²SCAN's. The code is our DFT code, but for the crystal, the spin–orbit shifts and the glass's ε∞, which are VASP's.", "check_against_measurements": {"summary": "This method failed its check, against 20 barriers for holes by photoemission on MoS₂ and WS₂ of one or more layers. A change of insulator was 1.31 eV off (root mean square), where 0.5 was allowed and predicting no change gives 1.28. The values were 1.0 eV off, and the worst, one each of TiO₂ and ZnO, 2.5 eV. Three changes of channel on silica were 0.95 eV off, against 0.57. Six conduction edges by internal photoemission were from 0.4 eV too low to 1.4 eV too high. These figures are from before hydrogen was tethered to the anions in the melt. The channel's gap, which the barrier for electrons subtracts, is unchecked, as are the density, the permittivity and the bonds.", "properties": {}}, "caveats": ["The barriers rest on the dipoles of the film's faces, which the potential and the assumed amount of hydrogen set, and the standard errors leave that out. The potential feels no long-range field, and nothing keeps a film unpolarised. So a stack's barriers are for the film's middle, between faces whose own can differ by 2 eV. An insulator that is grown on a sheet may meet it quite differently, and its screening of the sheet's gap isn't included.", "A stack has a gap if r²SCAN gives it over 0.3 eV at its one k-point. The others are averaged in, and the mean is unsound if they are the majority.", "By our own rule, a cell is partly crystallised if its cations' strongest Bragg peak is over half a perfect crystal's. Glassy ones have 0.15 to 0.4 of it, and some lie between.", "The hybrid's gaps of these glasses can miss those of real films by about 2 eV either way. Silica's is 9.9 eV against a measured 8.9 (Afanas'ev and Stesmans, 2000).", "The quick quench leaves defects in some films, such as molecules of water, or silicon with under four anions."], "against_photoemission": "This very pair wasn't compared. In the check's SiO₂ on multilayer WSe₂, the insulator's conduction edge over the channel's valence edge is 0.41 eV below one group's measured value. This design may miss by another amount.", "this_stack": {"electron_barrier_ev": 2.393, "hole_barrier_ev": 3.198, "r2scan_gap_at_one_k_point_ev": 2.231}, "mean_of_all_stacks": {"electron_barrier_ev": 2.546, "hole_barrier_ev": 3.045, "percent_with_a_gap": 100.0}, "partly_crystallised": false, "strongest_bragg_peak_of_the_cations": 0.19, "closest_pair_across_without_hydrogen": {"atoms": "Se–O", "angstrom": 2.98}, "hydrogens_on_no_anion": 0, "oxygens_with_two_or_more_hydrogens": 1, "silicons_with_under_four_anions": 0, "quench_ps": 14.4, "structure_from_learned_potential": {"lattice_angstrom": [[11.424, 0.0, 0.0], [-5.712, 9.894, 0.0], [0.0, 0.0, 25.791]], "sites_fractional": [["W", 0.1689, 0.6865, 0.0539], ["Se", 0.8369, 0.3536, 0.9899], ["Se", 0.8342, 0.3517, 0.1184], ["W", 0.3348, 0.0191, 0.0526], ["Se", 0.0034, 0.6879, 0.9904], ["Se", 0.0027, 0.6875, 0.1189], ["W", 0.1699, 0.1874, 0.0531], ["Se", 0.8373, 0.854, 0.9889], ["Se", 0.8352, 0.8537, 0.1178], ["W", 0.3347, 0.5188, 0.0527], ["Se", 0.0031, 0.1883, 0.9888], ["Se", 0.0027, 0.186, 0.1179], ["W", 0.5037, 0.8546, 0.0519], ["Se", 0.1676, 0.5198, 0.9893], ["Se", 0.1703, 0.5204, 0.1182], ["W", 0.4981, 0.3501, 0.0532], ["Se", 0.168, 0.0198, 0.9885], ["Se", 0.1704, 0.0213, 0.1181], ["W", 0.6694, 0.6874, 0.0531], ["Se", 0.3347, 0.3528, 0.988], ["Se", 0.335, 0.3536, 0.1179], ["W", 0.836, 0.0207, 0.0529], ["Se", 0.5026, 0.6855, 0.988], ["Se", 0.5019, 0.6875, 0.1161], ["W", 0.6683, 0.1859, 0.0529], ["Se", 0.3344, 0.8517, 0.9883], ["Se", 0.3372, 0.8537, 0.1171], ["W", 0.8371, 0.52, 0.0546], ["Se", 0.5013, 0.1854, 0.988], ["Se", 0.5007, 0.1844, 0.1172], ["W", 0.0032, 0.8543, 0.054], ["Se", 0.6689, 0.517, 0.9911], ["Se", 0.6661, 0.5183, 0.1174], ["W", 0.0027, 0.3536, 0.054], ["Se", 0.6706, 0.0213, 0.9879], ["Se", 0.6686, 0.0198, 0.1168], ["O", 0.0976, 0.6098, 0.4888], ["La", 0.2208, 0.489, 0.6302], ["Si", 0.0553, 0.8464, 0.4175], ["O", 0.5004, 0.0305, 0.8231], ["O", 0.7735, 0.5901, 0.8031], ["O", 0.5914, 0.8907, 0.697], ["O", 0.1706, 0.7736, 0.2394], ["O", 0.9101, 0.7037, 0.726], ["Si", 0.2187, 0.0744, 0.7433], ["O", 0.802, 0.5667, 0.229], ["La", 0.7593, 0.985, 0.4706], ["O", 0.3042, 0.2502, 0.8451], ["O", 0.3188, 0.0401, 0.7784], ["La", 0.7184, 0.6441, 0.8804], ["O", 0.8274, 0.1247, 0.6742], ["O", 0.6587, 0.0925, 0.4243], ["O", 0.9034, 0.8642, 0.6562], ["O", 0.5543, 0.9187, 0.5202], ["O", 0.1307, 0.9387, 0.7086], ["Si", 0.3927, 0.2562, 0.3989], ["O", 0.8032, 0.9284, 0.3714], ["Si", 0.7848, 0.8002, 0.6118], ["Si", 0.1699, 0.6585, 0.5461], ["La", 0.4457, 0.6704, 0.4862], ["O", 0.4488, 0.1944, 0.4426], ["La", 0.9665, 0.7181, 0.2786], ["O", 0.2828, 0.5014, 0.8762], ["Si", 0.2764, 0.3325, 0.485], ["O", 0.2665, 0.2687, 0.4246], ["O", 0.526, 0.1365, 0.5437], ["Si", 0.7825, 0.6996, 0.7607], ["O", 0.0711, 0.4666, 0.7978], ["O", 0.4052, 0.5106, 0.3278], ["Si", 0.5561, 0.4855, 0.6277], ["La", 0.4818, 0.1865, 0.6504], ["O", 0.4176, 0.4897, 0.6264], ["O", 0.6416, 0.6564, 0.7362], ["La", 0.1035, 0.2601, 0.8361], ["O", 0.6417, 0.6747, 0.3626], ["O", 0.3031, 0.8832, 0.3215], ["O", 0.0476, 0.7035, 0.4041], ["O", 0.0065, 0.8797, 0.3626], ["O", 0.5159, 0.4159, 0.3926], ["O", 0.1912, 0.3897, 0.2744], ["Si", 0.643, 0.8166, 0.3658], ["O", 0.6824, 0.6429, 0.6163], ["O", 0.5526, 0.2872, 0.7928], ["La", 0.2919, 0.9456, 0.8641], ["O", 0.1849, 0.4015, 0.477], ["O", 0.5304, 0.1012, 0.7231], ["O", 0.5573, 0.1427, 0.3256], ["O", 0.3431, 0.1757, 0.3464], ["O", 0.5449, 0.3167, 0.2272], ["O", 0.2341, 0.024, 0.6032], ["O", 0.5218, 0.5355, 0.855], ["La", 0.4754, 0.4288, 0.7659], ["O", 0.0729, 0.2972, 0.5815], ["La", 0.9719, 0.36, 0.5186], ["O", 0.2078, 0.9504, 0.4337], ["O", 0.0281, 0.1174, 0.3329], ["O", 0.0559, 0.8528, 0.8418], ["Si", 0.2137, 0.8747, 0.6184], ["La", 0.1057, 0.3201, 0.3748], ["O", 0.0622, 0.7642, 0.6388], ["O", 0.8061, 0.5972, 0.5079], ["O", 0.7345, 0.91, 0.612], ["O", 0.2973, 0.6544, 0.286], ["O", 0.2388, 0.6118, 0.7159], ["O", 0.0443, 0.3706, 0.7006], ["O", 0.0689, 0.1619, 0.6808], ["O", 0.7113, 0.0942, 0.268], ["La", 0.6217, 0.3906, 0.4978], ["O", 0.8756, 0.552, 0.887], ["Si", 0.9668, 0.2013, 0.7095], ["Si", 0.7103, 0.2113, 0.3061], ["O", 0.3325, 0.8936, 0.655], ["O", 0.3031, 0.7472, 0.4319], ["Si", 0.1548, 0.4693, 0.747], ["O", 0.5706, 0.4139, 0.6797], ["Si", 0.9998, 0.8151, 0.6833], ["La", 0.0622, 0.1053, 0.6006], ["Si", 0.8273, 0.744, 0.5034], ["Si", 0.5476, 0.5195, 0.3446], ["O", 0.7615, 0.3536, 0.2763], ["Si", 0.6128, 0.0597, 0.5526], ["Si", 0.1427, 0.6427, 0.4265], ["O", 0.9528, 0.8419, 0.4633], ["O", 0.6134, 0.0503, 0.6166], ["Si", 0.9347, 0.9589, 0.3336], ["Si", 0.792, 0.2383, 0.4161], ["O", 0.3219, 0.2004, 0.7096], ["La", 0.3736, 0.1259, 0.2647], ["O", 0.9183, 0.2165, 0.4368], ["Si", 0.6895, 0.9921, 0.6548], ["O", 0.9739, 0.0313, 0.8683], ["Si", 0.9932, 0.9474, 0.8236], ["O", 0.8507, 0.8449, 0.7928], ["O", 0.4514, 0.8976, 0.2428], ["O", 0.8775, 0.8363, 0.5583], ["O", 0.2431, 0.7661, 0.8221], ["O", 0.8221, 0.2564, 0.3531], ["Si", 0.3309, 0.5339, 0.2768], ["La", 0.0064, 0.6246, 0.8111], ["O", 0.2494, 0.4065, 0.7621], ["O", 0.2255, 0.2017, 0.523], ["La", 0.3024, 0.0475, 0.5123], ["Si", 0.6027, 0.9337, 0.2621], ["Si", 0.6806, 0.4295, 0.2541], ["Si", 0.3009, 0.7964, 0.2719], ["O", 0.6337, 0.4902, 0.3034], ["O", 0.5604, 0.3834, 0.5836], ["O", 0.7711, 0.1461, 0.5346], ["O", 0.2091, 0.8158, 0.5582], ["O", 0.0634, 0.5426, 0.5834], ["O", 0.4324, 0.4482, 0.4938], ["O", 0.8925, 0.8761, 0.2795], ["O", 0.2144, 0.1867, 0.246], ["Si", 0.4968, 0.1335, 0.7807], ["La", 0.4332, 0.9726, 0.3938], ["O", 0.9469, 0.1785, 0.7699], ["La", 0.4005, 0.8466, 0.7369], ["O", 0.6934, 0.7511, 0.4881], ["O", 0.6602, 0.8611, 0.2235], ["O", 0.7914, 0.3536, 0.451], ["O", 0.1028, 0.5118, 0.3928], ["O", 0.4267, 0.5631, 0.2268], ["O", 0.5779, 0.8579, 0.3182], ["O", 0.3066, 0.651, 0.5528], ["O", 0.1056, 0.0663, 0.7837], ["O", 0.5663, 0.8258, 0.4159], ["H", 0.2038, 0.3099, 0.2606], ["H", 0.1281, 0.1309, 0.263], ["H", 0.5007, 0.6539, 0.2206], ["H", 0.7448, 0.8678, 0.2354], ["H", 0.3765, 0.3193, 0.8657], ["H", 0.3782, 0.521, 0.8687], ["H", 0.8802, 0.4969, 0.9142], ["H", 0.2725, 0.5702, 0.8586]]}, "structure_after_r2scan": {"lattice_angstrom": [[11.424, 0.0, 0.0], [-5.712, 9.894, 0.0], [0.0, 0.0, 25.791]], "sites_fractional": [["W", 0.1439, 0.6852, 0.0544], ["Se", 0.8113, 0.3523, 0.9906], ["Se", 0.8099, 0.3509, 0.1201], ["W", 0.3097, 0.0172, 0.0532], ["Se", 0.9771, 0.6848, 0.9898], ["Se", 0.9789, 0.6863, 0.1198], ["W", 0.1449, 0.1858, 0.0542], ["Se", 0.8108, 0.8513, 0.9893], ["Se", 0.8109, 0.8521, 0.1188], ["W", 0.3108, 0.5182, 0.0543], ["Se", 0.9784, 0.187, 0.9895], ["Se", 0.9774, 0.1843, 0.1192], ["W", 0.4782, 0.8527, 0.053], ["Se", 0.1435, 0.518, 0.9899], ["Se", 0.1448, 0.5194, 0.1196], ["W", 0.4747, 0.3497, 0.0549], ["Se", 0.1423, 0.0175, 0.9891], ["Se", 0.1448, 0.0184, 0.1188], ["W", 0.6438, 0.6854, 0.0544], ["Se", 0.311, 0.3523, 0.9895], ["Se", 0.3099, 0.3518, 0.1199], ["W", 0.8107, 0.0186, 0.0538], ["Se", 0.4771, 0.6841, 0.9888], ["Se", 0.4776, 0.6873, 0.1183], ["W", 0.6435, 0.1848, 0.0544], ["Se", 0.3094, 0.8504, 0.9883], ["Se", 0.3121, 0.8524, 0.1181], ["W", 0.8119, 0.5188, 0.0555], ["Se", 0.4772, 0.1852, 0.9891], ["Se", 0.4741, 0.1816, 0.1186], ["W", 0.9773, 0.8512, 0.0543], ["Se", 0.6436, 0.5156, 0.9914], ["Se", 0.6423, 0.5179, 0.1195], ["W", 0.9776, 0.3522, 0.055], ["Se", 0.6452, 0.0203, 0.9887], ["Se", 0.6438, 0.0181, 0.1186], ["O", 0.1012, 0.5997, 0.4839], ["La", 0.2514, 0.5361, 0.6337], ["Si", 0.0741, 0.8485, 0.4159], ["O", 0.4575, 0.024, 0.8131], ["O", 0.7561, 0.5904, 0.793], ["O", 0.6021, 0.909, 0.702], ["O", 0.189, 0.7778, 0.237], ["O", 0.8963, 0.7128, 0.7168], ["Si", 0.1866, 0.0976, 0.7336], ["O", 0.81, 0.5742, 0.2339], ["La", 0.7715, 0.9814, 0.4732], ["O", 0.2602, 0.1837, 0.8773], ["O", 0.3129, 0.1048, 0.7721], ["La", 0.7249, 0.639, 0.8771], ["O", 0.8454, 0.1249, 0.6773], ["O", 0.6757, 0.093, 0.4266], ["O", 0.9257, 0.895, 0.6476], ["O", 0.5671, 0.9273, 0.5215], ["O", 0.1302, 0.944, 0.7085], ["Si", 0.4081, 0.2592, 0.4005], ["O", 0.8182, 0.9263, 0.3718], ["Si", 0.7988, 0.8203, 0.6069], ["Si", 0.1729, 0.6566, 0.5402], ["La", 0.4552, 0.664, 0.4849], ["O", 0.4679, 0.197, 0.4425], ["La", 0.988, 0.7248, 0.2785], ["O", 0.2796, 0.476, 0.8836], ["Si", 0.2952, 0.332, 0.488], ["O", 0.2792, 0.2632, 0.4284], ["O", 0.5519, 0.1525, 0.5442], ["Si", 0.7683, 0.7045, 0.7521], ["O", 0.0932, 0.4715, 0.8038], ["O", 0.3988, 0.5036, 0.3323], ["Si", 0.5729, 0.5074, 0.6234], ["La", 0.5034, 0.209, 0.6438], ["O", 0.4378, 0.5181, 0.6181], ["O", 0.6259, 0.6588, 0.7278], ["La", 0.0855, 0.2365, 0.848], ["O", 0.6467, 0.6755, 0.3538], ["O", 0.3219, 0.897, 0.3186], ["O", 0.0628, 0.7048, 0.3994], ["O", 0.0311, 0.8912, 0.3615], ["O", 0.5277, 0.4221, 0.3941], ["O", 0.2016, 0.4021, 0.2693], ["Si", 0.6566, 0.8199, 0.365], ["O", 0.7069, 0.661, 0.6147], ["O", 0.5687, 0.2944, 0.7814], ["La", 0.2434, 0.9674, 0.8487], ["O", 0.2016, 0.3993, 0.4803], ["O", 0.4914, 0.0848, 0.7148], ["O", 0.574, 0.1488, 0.3289], ["O", 0.355, 0.185, 0.3471], ["O", 0.5749, 0.3114, 0.2218], ["O", 0.2785, 0.0161, 0.607], ["O", 0.5231, 0.5257, 0.8531], ["La", 0.4895, 0.4408, 0.7638], ["O", 0.1139, 0.3179, 0.593], ["La", 0.9954, 0.3528, 0.5238], ["O", 0.2266, 0.9472, 0.4343], ["O", 0.0383, 0.1202, 0.3297], ["O", 0.9892, 0.8147, 0.8437], ["Si", 0.2195, 0.8534, 0.6162], ["La", 0.1228, 0.3177, 0.3752], ["O", 0.0615, 0.7714, 0.6351], ["O", 0.8299, 0.6072, 0.511], ["O", 0.7264, 0.9091, 0.6132], ["O", 0.3149, 0.6656, 0.288], ["O", 0.2813, 0.5891, 0.7269], ["O", 0.0649, 0.3595, 0.7081], ["O", 0.0648, 0.1297, 0.7068], ["O", 0.7274, 0.1072, 0.2679], ["La", 0.6465, 0.4011, 0.4959], ["O", 0.862, 0.5317, 0.8802], ["Si", 0.9661, 0.1932, 0.7211], ["Si", 0.7274, 0.2196, 0.3091], ["O", 0.3029, 0.8027, 0.6496], ["O", 0.3129, 0.7402, 0.4285], ["Si", 0.1733, 0.4504, 0.7562], ["O", 0.5742, 0.4278, 0.6758], ["Si", 0.0026, 0.8285, 0.6786], ["La", 0.1383, 0.1503, 0.6172], ["Si", 0.8413, 0.7481, 0.5005], ["Si", 0.5468, 0.5155, 0.3435], ["O", 0.7779, 0.3671, 0.2834], ["Si", 0.6318, 0.0681, 0.5544], ["Si", 0.1522, 0.6373, 0.4224], ["O", 0.9675, 0.842, 0.46], ["O", 0.6286, 0.0644, 0.6191], ["Si", 0.9496, 0.9612, 0.3333], ["Si", 0.8116, 0.2379, 0.419], ["O", 0.2974, 0.2009, 0.6876], ["La", 0.3943, 0.1398, 0.2661], ["O", 0.936, 0.2125, 0.4391], ["Si", 0.6992, 0.9988, 0.6574], ["O", 0.932, 0.0075, 0.8691], ["Si", 0.9545, 0.9299, 0.8223], ["O", 0.8267, 0.8492, 0.783], ["O", 0.4707, 0.9043, 0.2411], ["O", 0.8787, 0.8559, 0.5506], ["O", 0.2022, 0.783, 0.7989], ["O", 0.8389, 0.257, 0.3557], ["Si", 0.343, 0.5419, 0.2786], ["La", 0.9909, 0.6116, 0.801], ["O", 0.2418, 0.3629, 0.7765], ["O", 0.2508, 0.2049, 0.528], ["La", 0.3239, 0.0474, 0.5126], ["Si", 0.6219, 0.9456, 0.2627], ["Si", 0.6919, 0.4305, 0.2549], ["Si", 0.3201, 0.8065, 0.2703], ["O", 0.6078, 0.4646, 0.2993], ["O", 0.5801, 0.4037, 0.5805], ["O", 0.7915, 0.147, 0.5381], ["O", 0.2043, 0.8106, 0.5526], ["O", 0.0723, 0.5454, 0.5809], ["O", 0.4507, 0.45, 0.4935], ["O", 0.9056, 0.8759, 0.2799], ["O", 0.2301, 0.1931, 0.2459], ["Si", 0.4739, 0.1379, 0.7713], ["La", 0.4522, 0.9694, 0.3932], ["O", 0.9307, 0.1783, 0.7806], ["La", 0.3981, 0.8419, 0.7386], ["O", 0.7025, 0.7403, 0.4809], ["O", 0.6814, 0.8698, 0.2269], ["O", 0.8134, 0.3541, 0.4543], ["O", 0.1133, 0.5064, 0.3887], ["O", 0.4542, 0.5767, 0.2335], ["O", 0.5949, 0.8754, 0.3204], ["O", 0.3138, 0.6575, 0.5475], ["O", 0.0911, 0.0465, 0.7922], ["O", 0.5796, 0.8248, 0.4159], ["H", 0.2135, 0.3235, 0.2565], ["H", 0.1498, 0.1458, 0.2675], ["H", 0.5268, 0.6688, 0.228], ["H", 0.7643, 0.8739, 0.24], ["H", 0.3478, 0.2631, 0.8826], ["H", 0.3734, 0.498, 0.8724], ["H", 0.8212, 0.4367, 0.8879], ["H", 0.2551, 0.5284, 0.8612]]}, "definitions": "The barrier for holes is the channel's valence edge less the insulator's, and that for electrons is the insulator's conduction edge less the channel's. By our own rule, the glass's valence edge passes over one filled level for every 20 anions, which in oxides usually puts it 0.2 to 0.7 eV under the highest, and with nitrogen can put it further. Its conduction edge passes over up to as many empty levels that are spread over fewer than ten atoms.", "run_times": ["r²SCAN and HSE06 on the channel in our DFT code, 2 runs (3 to 12 atoms): 24 to 45 s each on 16 vCPUs (AMD EPYC, Intel Xeon).", "melt, quench and vibrations of the glass with PET-MAD, 6 runs (112 atoms): 1,949 to 2,708 s each on 4 vCPUs (AMD EPYC).", "r²SCAN relaxation of the glass in our DFT code, 6 runs (112 atoms): 209 to 543 s each on 16 vCPUs (AMD EPYC).", "levels of the glass in our DFT code, once with HSE06 and twice with dielectric-dependent PBE0, 6 runs (112 atoms): 307 to 638 s each on 16 vCPUs (AMD EPYC).", "melt and quench of the film with PET-MAD, 16 runs (138 atoms): 1,611 to 3,012 s each on 4 vCPUs (AMD EPYC).", "relaxation of the sheet on the film with PET-MAD and D3, 16 runs (174 atoms): 402 to 832 s each on 4 vCPUs (AMD EPYC).", "r²SCAN+rVV10 relaxation of the stack in our DFT code, 16 runs (174 atoms): 75 to 143 s each on 16 vCPUs (AMD EPYC, Intel Xeon)."]}